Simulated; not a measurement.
{"formula": "Ba2PuTiO6", "space_group": "Fm-3m", "property": "relaxed structure and formation energy", "method": {"name": "r²SCAN", "program": "dft", "known_error": "On compounds of Pa to Cm in our tests, with or without rVV10, it missed over 50 measured formation enthalpies by 0.07 to 0.08 eV per atom and 147 volumes by 2.2% on average."}, "notes": ["A learned potential took the relaxation's first steps, and DFT finished it. No distortion of lower symmetry was looked for, except any that an order of spins or orbitals brings, so the crystal may be unstable against one.", "The values with spin–orbit coupling rest on a further run, with no atom moved and the spins started along c. All the others leave it out. With Pa to Cm we haven't tested the coupling's effect on the formation energy against measurement, and it can differ much between functionals and between programs.", "The hull is built from a list of measured and predicted phases of these elements, in the same method. Most of those were relaxed by a learned potential and then loosely by DFT, which in a few left the potential's cell as it was.", "In our tests the cohesive energies of 22 transition metals missed by 0.4 eV per atom on average, and a compound carries its elements' errors in proportion.", "In our tests the cohesive energies of Th to Cm missed by up to 1 eV per atom.", "The density takes Pu's mass number as 244.", "Our list of phases has no other structure of this formula, so none was compared.", "The relaxed crystal is itself among the listed phases, one from the Materials Project.", "A partly filled 5f shell has several states in r²SCAN, and a calculation can end in one that is up to 0.1 eV per atom above the lowest, with another gap and another ranking of the magnetic orders.", "The moments on plutonium are the spins alone, without the orbital moment, which opposes the spin and is usually as large or larger. The real moments on plutonium, and their order, may be quite different, or they may vanish.", "Plutonium has no stable isotope, so this crystal is radioactive.", "Its gap is called direct or indirect in the zone of the magnetic cell, which is twice as large as the crystal's primitive cell and folds its bands. r²SCAN puts the filled 5f levels of plutonium too high and the empty ones too low, so the real gap may be much wider than r²SCAN's, as it was by 1.5 to 2 eV in our tests of three dioxides.", "With spin–orbit coupling a gap in r²SCAN is usually too narrow, so it needn't be nearer the real one than the gap without.", "r²SCAN can choose the wrong magnetic order, or give one to a crystal that really has none."], "values": {"formation_energy_eV_per_atom": -3.354, "energy_above_hull_meV_per_atom": 21, "cohesive_energy_eV_per_atom": 6.26, "band_gap_eV": 1.23, "gap_is_direct": true, "least_direct_gap_eV": 1.23, "density_g_per_cm3": 7.52, "volume_Å3_per_atom": 14.64, "magnetic_order": "antiferromagnetic", "kind_of_order_is_decided_in_this_method": true, "net_moment_μB_per_formula_unit": 0.0, "formation_energy_with_spin_orbit_eV_per_atom": -3.375, "band_gap_with_spin_orbit_eV": 1.03, "dimensions_of_bonding": 3, "is_polar": false, "nearest_neighbours_Å": {"Ti–O": 1.98, "Pu–O": 2.2, "Ba–O": 2.96}, "neighbours": {"Ba": "12 O at 2.96 Å [BaO₁₂ cuboctahedron]", "Pu": "6 O at 2.20 Å [PuO₆ octahedron]", "Ti": "6 O at 1.98 Å [TiO₆ octahedron]", "O": "1 Ti at 1.98 Å, 1 Pu at 2.20 Å and 4 Ba at 2.96 Å"}, "shortest_distances_of_other_pairs_Å": {"Ba–Pu": 3.62, "Ba–Ti": 3.62}, "lowest_mixture_of_other_formulas": [{"formula": "Ba2TiO4", "space_group": "P2_1/c", "share_of_atoms": 0.7, "formation_energy_eV_per_atom": -3.286, "structure_is_from": "the Materials Project"}, {"formula": "PuO2", "space_group": "Fm-3m", "share_of_atoms": 0.3, "formation_energy_eV_per_atom": -3.581, "structure_is_from": "the Materials Project"}], "energy_above_that_mixture_meV_per_atom": 21}, "structure": {"cell": {"a": 8.366}, "sites": [["Ba", "8c", 0.25, 0.25, 0.25], ["Pu", "4a", 0, 0, 0], ["Ti", "4b", 0.5, 0.5, 0.5], ["O", "24e", 0.2634, 0, 0]], "relaxed_in": "r²SCAN", "before_relaxation": {"source": "a calculated one from the Open Quantum Materials Database", "space_group": "Fm-3m", "cell": {"a": 8.412}, "sites": [["Ba", "8c", 0.25, 0.25, 0.25], ["Pu", "4a", 0, 0, 0], ["Ti", "4b", 0.5, 0.5, 0.5], ["O", "24e", 0.2639, 0, 0]]}}, "notes_on_the_results": {"notes": ["Through its 12 O, Ba shares faces with 6 Ba, 4 Pu and 4 Ti, and corners with 12 Ba. Through its 6 O, Pu shares faces with 8 Ba, and corners with 6 Ti. Through its 6 O, Ti shares faces with 8 Ba, and corners with 6 Pu.", "The formation energy is relative to bcc Ba, distorted δ-Pu (not its usual form, antiferromagnetic in r²SCAN, unlike the real metal), ω-Ti (lower in r²SCAN than its usual form) and O₂ molecules."]}, "run_times": {"relaxation_and_ground_state": ["The learned potential PET-OMat, first guess at the structure, which DFT may not use (10 atoms): 14 s on 4 vCPUs (Intel Xeon).", "r²SCAN single point, 6 runs (spin-polarised): from 11 s (10 atoms, 4×4×4 k-mesh, light settings) to 30 s (10 atoms, 8×8×8 k-mesh) on 4 vCPUs (Intel Xeon), summing to 2.1 min.", "r²SCAN single point (20 atoms, 256 k-points, spin-polarised): 74 s on 16 vCPUs (Intel Xeon).", "r²SCAN relaxation (10 atoms, 4×4×4 k-mesh, spin-polarised, 5 steps): 34 s on 4 vCPUs (Intel Xeon).", "r²SCAN single point with band energies, 2 runs (20 atoms, 256 k-points, spin-polarised): 59 s (bands at 41 k-points) and 70 s (bands at 29 k-points) on 16 vCPUs (Intel Xeon).", "r²SCAN single point with band energies (20 atoms, 25 k-points, bands at 13 k-points, spin-polarised): 67 s on 4 vCPUs (Intel Xeon).", "r²SCAN+SOC single point with band energies, 2 runs (20 atoms, 25 k-points): 5.0 min (bands at 13 k-points) and 17 min (with a search for the band edges over many further k-points) on 16 vCPUs (Intel Xeon).", "Together these used 7.1 vCPU-hours."]}}